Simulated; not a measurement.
{"material": "amorphous W₅₆Cu₃₉P₅", "nominal_atomic_percent": {"Cu": 39.0, "P": 5.0, "W": 56.0}, "how_its_cells_were_made": "The learned potential PET-MAD-S 1.6 cooled 6 melts of about 100 atoms (starting temperature 2700 to 3100 K) at 29 to 100 K/ps, with its pressure corrected to DFT's, to 45% of their starting temperature, and then to 300 K in a few ps. VASP, in r²SCAN at one k-point, without spin, then relaxed each glass's atoms and volume at 0 K. So fast a quench leaves more disorder than a real glass has, and the composition may really crystallise or unmix.", "cell": "Number 5 of 6. One cell's values scatter about the glass's.", "atoms_in_the_cell": {"Cu": 39, "P": 5, "W": 56}, "structure": {"method": "A learned potential's quench, relaxed in r²SCAN by VASP.", "cubic_cell_side_angstrom": 11.285, "positions_angstrom": {"Cu": [[1.02, 6.53, 4.79], [2.75, 5.0, 1.13], [5.07, 7.1, 4.42], [9.46, 8.23, 1.58], [9.86, 6.24, 4.06], [2.53, 2.7, 2.38], [4.63, 8.84, 11.2], [1.28, 4.75, 3.15], [7.31, 9.74, 7.96], [10.32, 7.04, 6.36], [8.34, 4.06, 4.35], [6.77, 3.32, 7.11], [8.7, 10.35, 0.51], [8.12, 7.81, 5.7], [6.2, 1.41, 2.19], [2.43, 3.36, 4.79], [4.02, 4.41, 3.31], [6.4, 3.78, 2.85], [8.4, 7.4, 8.07], [4.74, 3.46, 1.07], [0.28, 2.57, 4.49], [8.43, 2.75, 1.95], [10.27, 4.13, 2.87], [3.34, 1.98, 11.23], [11.0, 5.85, 1.46], [6.35, 10.35, 1.43], [10.87, 10.33, 10.21], [8.47, 5.29, 6.35], [6.32, 0.74, 8.99], [8.55, 11.24, 9.49], [3.02, 6.64, 3.2], [4.84, 8.55, 2.33], [7.19, 6.1, 4.21], [6.67, 9.9, 10.34], [2.92, 7.37, 0.93], [3.98, 0.59, 1.88], [5.01, 0.27, 10.97], [5.68, 4.33, 5.17], [8.82, 8.88, 9.9]], "P": [[9.35, 2.02, 4.02], [0.82, 10.91, 6.82], [2.2, 4.0, 7.45], [1.73, 0.77, 1.24], [0.88, 9.8, 4.01]], "W": [[11.07, 10.48, 1.83], [1.48, 6.32, 7.63], [5.64, 0.42, 6.59], [9.88, 8.91, 4.13], [4.46, 1.86, 4.27], [9.31, 6.57, 10.78], [0.67, 5.72, 10.43], [2.84, 4.13, 9.86], [1.01, 8.63, 6.16], [8.44, 0.02, 2.91], [0.44, 8.22, 0.13], [1.71, 9.52, 8.59], [4.46, 5.19, 8.03], [2.5, 10.31, 10.87], [9.97, 5.27, 8.4], [3.62, 7.86, 7.01], [3.21, 10.89, 6.22], [4.83, 5.84, 10.77], [3.58, 1.04, 8.77], [10.57, 0.13, 4.99], [7.03, 1.78, 4.71], [7.34, 8.7, 3.25], [5.52, 6.09, 2.02], [2.54, 9.66, 2.09], [7.84, 10.31, 5.31], [7.35, 1.65, 11.2], [10.97, 7.76, 8.88], [10.57, 0.84, 8.22], [9.64, 2.82, 6.45], [8.46, 2.74, 9.09], [5.86, 7.62, 9.07], [6.95, 7.62, 0.61], [3.3, 5.62, 5.66], [1.36, 1.89, 6.72], [2.89, 7.39, 9.68], [5.42, 3.08, 9.61], [0.92, 3.27, 0.35], [5.27, 10.7, 3.89], [0.18, 3.3, 8.93], [9.65, 3.97, 11.17], [3.18, 8.89, 4.54], [8.15, 0.9, 7.09], [5.68, 9.06, 6.16], [10.99, 1.74, 2.23], [9.9, 9.68, 7.27], [1.26, 1.16, 9.93], [8.33, 5.82, 1.92], [7.18, 5.28, 9.04], [6.19, 6.46, 6.71], [10.01, 1.38, 11.14], [2.11, 0.53, 3.86], [0.69, 7.81, 2.66], [7.0, 4.37, 0.18], [0.16, 4.58, 6.11], [4.51, 9.9, 8.68], [4.09, 2.6, 6.8]]}}, "density": {"method": "The volume that VASP's r²SCAN gave after the learned potential's quench.", "known_error": "Against 31 measured amorphous metals it was 3% high on average, and its root-mean-square error in a change was 9%.", "g_per_cm3": 14.9}, "resistivity": {"method": "Calculated by the Kubo–Greenwood formula, in r²SCAN without spin, by our plane-wave PAW DFT code, at 500 eV on a shifted 3×3×3 mesh. The formula's delta function is broadened to a half-width of 0.1 eV at 1/e of its height. The conductivity is averaged over the axes. The structure is VASP's relaxed one, with no thermal motion, so the temperature enters only by the Fermi function. Spin–orbit coupling, localisation beyond the cell, and a real sample's impurities, voids and surfaces are left out.", "known_error": "It narrowly missed our bar on 93 measured amorphous metals with under 40% of Mn, Fe and Co. It was about 10% low on average, and the root-mean-square error of the logarithm was 26% (32% among films), against 53% for one constant. By a split made afterwards, the 71 that are based on transition metals give 21% against 28%, with 83% of clearly different pairs in the right order, where our bar is 85%. All ten that measure over 300 µΩ cm came out at 0.4 to 0.7 of that. Only one of the 93 held nitrogen, and none was a boride or phosphide of an early transition metal.", "at_300_k_microohm_cm": 152.0, "at_other_broadenings_microohm_cm": {"0.05 eV": 167.0, "0.2 eV": 150.0, "0.4 eV": 144.0}, "notes_on_the_results": {"cautions": ["Among the checked alloys that were calculated at 100 to 200 µΩ cm, one constant did as well as this method (22%), so a small difference from another such alloy may not be real."]}}, "density_of_states": {"method": "Our sums over the same levels, in r²SCAN without spin, by our plane-wave PAW DFT code, each broadened by exp(−x²/s²) with s = 0.15 eV, and counting both spins.", "known_error": "It wasn't checked against measurements. A measured Sommerfeld coefficient is larger than the bare one, by the electrons' coupling to vibrations and spins.", "at_the_fermi_level_per_ev_and_atom": 0.56}, "run_times": ["r²SCAN ground state and Kubo–Greenwood sums in our DFT code (100 atoms): 322 s on 16 vCPUs (AMD EPYC)."]}